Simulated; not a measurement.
{"subject": "Diffusion of P along the Σ13 (431)[-111] symmetric tilt boundary of Mo (bcc)", "series": ["Solutes and the host's own atoms diffusing along the Σ13 (431)[-111] symmetric tilt boundary of Mo (bcc), in which the moving element changes", "Diffusion of P along grain boundaries of Mo (bcc), in which the boundary changes", "Diffusion of P along the Σ13 (431)[-111] symmetric tilt boundary of metals, in which the host changes"], "method": "Plane-wave PAW r²SCAN, at a cutoff of 450 eV, with no spin–orbit coupling, zero-point energy, tunnelling or entropy. The periodic cell has 160 sites and one defect, 10.3 Å from its images. Its size is fixed, as are the atoms at its second boundary, 12.6 Å away. The perfect crystal's cell has 128 sites, and meshes that are about as dense. A learned potential proposed the defect's forms and the hops between them, some of several atoms at once, within about 4.5 Å of the boundary. An optimiser of ours then relaxed on r²SCAN's forces the forms that might be lowest, and the forms and saddles of the lowest routes, aiming at 0.03 eV/Å, on 4 k-points and with a Gaussian smearing of 0.25 eV. Those runs had no spin. It passed by those of the host's hops that the potential, corrected by the case's DFT results, put about 0.3 eV or more under their route's top. Hops in which atoms pass from site to site in a ring round the cell were left out. Each relaxed hop was traced from end to end, in steps that move no atom by more than about 1 Å, so a short one may have no points but its ends and its top. No frequencies were calculated. Each energy is a single point on 24 k-points, with a search for lower electronic states, extrapolated from a smearing of 0.15 eV. There the program solves a few k-points and interpolates to the rest, and the search's trials take a coarser mesh. The other methods are such single points on r²SCAN's deciding structures, on 24 k-points, scaled to their own volume of Mo: PBEsol (300 eV, lengths × 0.9932) and RPBE (300 eV, lengths × 1.008). Lengths, charges and moments are r²SCAN's. A route is a chain of hops that carries P on without end, at least partly along the named direction, and its migration barrier is its highest point over that defect's lowest form. A guest and its vacancy or extra atom travel together, within about half the cell's width, so routes on which they part are left out. Each activation energy counts from the lowest state in its own cell, so where the boundary binds the mover it can have a higher one than the crystal and still carry more. An activation energy adds the cost of forming that defect from the lowest state of P in the same cell, with the host's atoms taken from or given to the perfect crystal.", "known_errors": "In random cases without a gap, a second search, twice as hard and on another potential, changed the easiest direction's value by 0.03 eV on average (2% of the mean value), and by over 0.1 eV in 4 of 32, and the other direction's by 0.02 eV on average (1% of the mean value), and by over 0.1 eV in 3 of 32. In tests, mostly of metals' grain boundaries, a new search in a cell of about twice the area changed the easiest direction's value by 0.15 eV on average (8% of the mean value), and by over 0.1 eV in 7 of 12, and the other direction's by 0.13 eV on average (6% of the mean value), and by over 0.1 eV in 3 of 11. One ordered boundary or interface at 0 K isn't a real one, which is more disordered and has many routes.", "lab_check": "This sort missed its lab check, of activation energies in metals. Differences between guests in one metal were off by 0.41 eV, or 148% of their measured size. Differences between metals' self-diffusion were off by 0.50 eV, or 54% of their measured size. Most guests' measurements are of the triple product, which includes segregation, and were compared with the route's top over the guest in the perfect crystal. The median of three of our higher-energy boundaries stood for a polycrystal. Each was taken in its easiest direction, though a real polycrystal needs the harder ones too.", "clean_boundary": {"method": "r²SCAN", "crystal": "bcc", "sigma": 13, "disorientation_deg": 27.8, "energy_J_m2": 1.931, "excess_volume_A": 0.25, "work_of_separation_J_m2": 4.53, "roomiest_hole_radius_A": 2.06, "roomiest_hole_radius_in_the_bulk_A": 1.76, "repeat_in_coincidence_cells": 1, "found_by": "A search of 2,399 trials on interatomic potentials, ranked by the learned PET-MAD, varied the grains' slide, the boundary's number of atoms and its repeat, at the crystal's composition. r²SCAN relaxed the lowest candidates, and this is the lowest of those that ended soundly, or the simplest that ties with it."}, "in_the_perfect_crystal": [{"defect": "P on a site", "searched": {"PET-MAD": {"starts": 5, "forms": 1}, "r²SCAN": {"forms": 1}}, "forms": [{"form": "A", "P": {"neighbours_A": {"Mo": [2.72, 2.72, 2.72, 2.72, 2.72, 2.72, 2.72, 2.72, 3.14, 3.14, 3.14, 3.14, 3.14, 3.14]}, "next_atom_beyond_those_A": 4.45, "Voronoi_volume_A3": 15.5, "from_the_nearest_Mo_site_A": 0.0, "Bader_charge_e": -1.04}, "over_the_lowest_form_eV": {"r²SCAN": 0.0}}], "lowest_form_over_the_lowest_state_of_P_here_eV": {"r²SCAN": 0.0, "PBEsol": 0.0, "RPBE": 0.0}}, {"defect": "P in place of Mo, with one Mo vacancy", "searched": {"PET-MAD": {"starts": 25, "forms": 6, "paths": 16}, "r²SCAN": {"forms": 2, "paths": 2}}, "forms": [{"form": "A", "P": {"neighbours_A": {"Mo": [2.65, 2.65, 2.66, 2.78, 2.78, 2.79, 2.88, 2.99, 2.99, 3.0, 3.25, 3.25, 3.25]}, "next_atom_beyond_those_A": 4.29, "Voronoi_volume_A3": 17.2, "from_the_nearest_Mo_site_A": 0.19, "Bader_charge_e": -0.99}, "emptiest_Mo_site_before_it_was_emptied": {"neighbours_A": {"Mo": [2.73, 2.73, 2.73, 2.73, 2.73, 2.73, 2.73, 2.73, 3.15, 3.15, 3.15, 3.15, 3.15, 3.15]}, "next_atom_beyond_those_A": 4.46, "Voronoi_volume_A3": 15.6}, "nearest_atom_to_that_site_now_A": 2.54, "P_to_that_A": 2.54, "over_the_lowest_form_eV": {"r²SCAN": 0.0}}, {"form": "B", "P": {"neighbours_A": {"Mo": [2.66, 2.66, 2.66, 2.66, 2.76, 2.76, 2.77, 2.77, 3.12, 3.13, 3.13, 3.13, 3.23]}, "next_atom_beyond_those_A": 4.37, "Voronoi_volume_A3": 15.7, "from_the_nearest_Mo_site_A": 0.08, "Bader_charge_e": -1.08}, "emptiest_Mo_site_before_it_was_emptied": {"neighbours_A": {"Mo": [2.73, 2.73, 2.73, 2.73, 2.73, 2.73, 2.73, 2.73, 3.15, 3.15, 3.15, 3.15, 3.15, 3.15]}, "next_atom_beyond_those_A": 4.46, "Voronoi_volume_A3": 15.6}, "nearest_atom_to_that_site_now_A": 2.7, "P_to_that_A": 3.07, "over_the_lowest_form_eV": {"r²SCAN": 0.15}}], "lowest_form_over_the_lowest_state_of_P_here_eV": {"r²SCAN": 2.67, "PBEsol": 2.69, "RPBE": 2.44}, "main_hops": [{"hop": 1, "between_forms": ["A", "A"], "atoms_that_move_A": [["P", 2.36]], "P_at_the_top": {"neighbours_A": {"Mo": [2.58, 2.58, 2.58, 2.58, 2.58, 2.59]}, "next_atom_beyond_those_A": 3.43, "Voronoi_volume_A3": 18.7, "Bader_charge_e": -0.85}, "top_over_its_two_ends_eV": {"r²SCAN": [0.28, 0.28]}, "top_over_the_lowest_form_eV": {"r²SCAN": 0.28}}, {"hop": 2, "between_forms": ["A", "B"], "atoms_that_move_A": [["Mo", 2.67]], "Mo_at_the_top": {"neighbours_A": {"Mo": [2.62, 2.62, 2.72, 2.73, 2.74], "P": [2.62]}, "next_atom_beyond_those_A": 3.14, "Voronoi_volume_A3": 19.2, "Bader_charge_e": 0.23}, "top_over_its_two_ends_eV": {"r²SCAN": [1.37, 1.22]}, "top_over_the_lowest_form_eV": {"r²SCAN": 1.37}}], "lowest_route_in_any_direction": {"hops_in_a_repeat": 5, "repeat_A": 2.74, "highest_hop": 2, "migration_barrier_eV": {"r²SCAN": 1.37, "PBEsol": 1.21, "RPBE": 1.18}}}, {"defect": "P as an interstitial, or on a site beside an interstitial Mo atom", "searched": {"PET-MAD": {"starts": 39, "forms": 2, "paths": 25}, "r²SCAN": {"forms": 1, "paths": 1}}, "forms": [{"form": "A", "P": {"neighbours_A": {"Mo": [2.16, 2.16, 2.31, 2.31, 2.31, 2.31]}, "next_atom_beyond_those_A": 3.55, "Voronoi_volume_A3": 11.5, "from_the_nearest_Mo_site_A": 1.58, "Bader_charge_e": -1.06}, "over_the_lowest_form_eV": {"r²SCAN": 0.0}}], "lowest_form_over_the_lowest_state_of_P_here_eV": {"r²SCAN": 3.84, "PBEsol": 4.06, "RPBE": 3.55}, "main_hops": [{"hop": 1, "between_forms": ["A", "A"], "atoms_that_move_A": [["P", 1.57]], "P_at_the_top": {"neighbours_A": {"Mo": [2.19, 2.2, 2.2, 2.21, 2.74, 2.76, 2.78, 2.81]}, "next_atom_beyond_those_A": 3.65, "Voronoi_volume_A3": 12.1, "Bader_charge_e": -0.94}, "top_over_its_two_ends_eV": {"r²SCAN": [0.38, 0.38]}, "top_over_the_lowest_form_eV": {"r²SCAN": 0.38}}], "lowest_route_in_any_direction": {"hops_in_a_repeat": 2, "repeat_A": 3.15, "highest_hop": 1, "migration_barrier_eV": {"r²SCAN": 0.38, "PBEsol": 0.3, "RPBE": 0.31}}}], "at_the_boundary": [{"defect": "P on a site", "searched": {"PET-MAD": {"starts": 23, "forms": 7}, "r²SCAN": {"forms": 2}}, "forms": [{"form": "A", "P": {"height_A": 0.71, "neighbours_A": {"Mo": [2.4, 2.43, 2.57, 2.59, 2.71, 2.71, 2.87, 2.9, 2.97]}, "next_atom_beyond_those_A": 3.05, "Voronoi_volume_A3": 14.6, "from_the_nearest_Mo_site_A": 0.1, "Bader_charge_e": -1.14}, "over_the_lowest_form_eV": {"r²SCAN": 0.0}}], "lowest_form_over_the_lowest_state_of_P_here_eV": {"r²SCAN": 0.0, "PBEsol": 0.0, "RPBE": 0.0}}, {"defect": "P in place of Mo, with one Mo vacancy", "searched": {"PET-MAD": {"starts": 281, "forms": 258, "paths": 478}, "r²SCAN": {"forms": 23, "paths": 17, "further_tops_looked_at": 21}}, "forms": [{"form": "A", "P": {"height_A": 0.72, "neighbours_A": {"Mo": [2.37, 2.39, 2.56, 2.6, 2.73, 2.75, 2.85]}, "next_atom_beyond_those_A": 2.99, "Voronoi_volume_A3": 15.3, "from_the_nearest_Mo_site_A": 0.12, "Bader_charge_e": -1.12}, "emptiest_Mo_site_before_it_was_emptied": {"height_A": 0.62, "neighbours_A": {"Mo": [2.49, 2.53, 2.67, 2.68, 2.73, 2.73, 2.86, 2.99, 3.01, 3.09, 3.14, 3.23]}, "next_atom_beyond_those_A": 4.17, "Voronoi_volume_A3": 15.5}, "nearest_atom_to_that_site_now_A": 2.11, "P_to_that_A": 2.7, "over_the_lowest_form_eV": {"r²SCAN": 0.0}}, {"form": "B", "P": {"height_A": 0.54, "neighbours_A": {"Mo": [2.41, 2.42, 2.47, 2.58, 2.59, 2.59]}, "next_atom_beyond_those_A": 3.05, "Voronoi_volume_A3": 16.0, "from_the_nearest_Mo_site_A": 0.69, "Bader_charge_e": -1.09}, "emptiest_Mo_site_before_it_was_emptied": {"height_A": 0.62, "neighbours_A": {"Mo": [2.49, 2.53, 2.67, 2.68, 2.73, 2.73, 2.86, 2.99, 3.01, 3.09, 3.14, 3.23]}, "next_atom_beyond_those_A": 4.17, "Voronoi_volume_A3": 15.5}, "nearest_atom_to_that_site_now_A": 2.06, "P_to_that_A": 2.06, "over_the_lowest_form_eV": {"r²SCAN": 0.04}}, {"form": "C", "P": {"height_A": 0.74, "neighbours_A": {"Mo": [2.37, 2.42, 2.52, 2.6, 2.62, 2.65, 2.79]}, "next_atom_beyond_those_A": 3.01, "Voronoi_volume_A3": 14.2, "from_the_nearest_Mo_site_A": 0.21, "Bader_charge_e": -1.19}, "emptiest_Mo_site_before_it_was_emptied": {"height_A": 1.72, "neighbours_A": {"Mo": [2.49, 2.66, 2.69, 2.73, 2.73, 2.73, 2.87, 3.01, 3.09, 3.14, 3.17]}, "next_atom_beyond_those_A": 3.35, "Voronoi_volume_A3": 16.4}, "nearest_atom_to_that_site_now_A": 1.98, "P_to_that_A": 3.28, "over_the_lowest_form_eV": {"r²SCAN": 0.13}}, {"form": "D", "P": {"height_A": 0.75, "neighbours_A": {"Mo": [2.37, 2.43, 2.48, 2.61, 2.83, 2.83, 2.83, 2.9, 3.07, 3.08]}, "next_atom_beyond_those_A": 3.46, "Voronoi_volume_A3": 15.4, "from_the_nearest_Mo_site_A": 0.25, "Bader_charge_e": -1.12}, "emptiest_Mo_site_before_it_was_emptied": {"height_A": 0.62, "neighbours_A": {"Mo": [2.49, 2.53, 2.67, 2.68, 2.73, 2.73, 2.86, 2.99, 3.01, 3.09, 3.14, 3.23]}, "next_atom_beyond_those_A": 4.17, "Voronoi_volume_A3": 15.5}, "nearest_atom_to_that_site_now_A": 2.21, "P_to_that_A": 2.53, "over_the_lowest_form_eV": {"r²SCAN": 0.17}}, {"form": "E", "P": {"height_A": 0.75, "neighbours_A": {"Mo": [2.38, 2.4, 2.52, 2.53, 2.59, 2.62, 2.77]}, "next_atom_beyond_those_A": 3.0, "Voronoi_volume_A3": 14.2, "from_the_nearest_Mo_site_A": 0.19, "Bader_charge_e": -1.18}, "emptiest_Mo_site_before_it_was_emptied": {"height_A": 2.33, "neighbours_A": {"Mo": [2.53, 2.69, 2.69, 2.72, 2.73, 2.73, 2.78, 3.01, 3.09, 3.13, 3.14, 3.19, 3.28]}, "next_atom_beyond_those_A": 3.98, "Voronoi_volume_A3": 16.2}, "nearest_atom_to_that_site_now_A": 1.77, "P_to_that_A": 3.12, "over_the_lowest_form_eV": {"r²SCAN": 0.33}}, {"form": "F", "P": {"height_A": 0.67, "neighbours_A": {"Mo": [2.41, 2.43, 2.57, 2.6, 2.73, 2.73, 2.78, 2.92, 2.93, 3.0]}, "next_atom_beyond_those_A": 3.16, "Voronoi_volume_A3": 14.4, "from_the_nearest_Mo_site_A": 0.07, "Bader_charge_e": -1.14}, "emptiest_Mo_site_before_it_was_emptied": {"height_A": 0.62, "neighbours_A": {"Mo": [2.49, 2.53, 2.67, 2.68, 2.73, 2.73, 2.86, 2.99, 3.01, 3.09, 3.14, 3.23]}, "next_atom_beyond_those_A": 4.17, "Voronoi_volume_A3": 15.5}, "nearest_atom_to_that_site_now_A": 2.17, "P_to_that_A": 4.88, "over_the_lowest_form_eV": {"r²SCAN": 0.42}}, {"form": "G", "P": {"height_A": 0.66, "neighbours_A": {"Mo": [2.4, 2.43, 2.58, 2.66, 2.69, 2.73, 2.8, 2.88, 2.99]}, "next_atom_beyond_those_A": 3.07, "Voronoi_volume_A3": 14.5, "from_the_nearest_Mo_site_A": 0.06, "Bader_charge_e": -1.13}, "emptiest_Mo_site_before_it_was_emptied": {"height_A": 0.62, "neighbours_A": {"Mo": [2.49, 2.53, 2.67, 2.68, 2.73, 2.73, 2.86, 2.99, 3.01, 3.09, 3.14, 3.23]}, "next_atom_beyond_those_A": 4.17, "Voronoi_volume_A3": 15.5}, "nearest_atom_to_that_site_now_A": 2.17, "P_to_that_A": 5.31, "over_the_lowest_form_eV": {"r²SCAN": 0.45}}, {"form": "H", "P": {"height_A": 2.55, "neighbours_A": {"Mo": [2.4, 2.47, 2.56, 2.59, 2.66, 2.7, 2.8, 2.9, 2.93, 2.97]}, "next_atom_beyond_those_A": 3.28, "Voronoi_volume_A3": 14.6, "from_the_nearest_Mo_site_A": 0.24, "Bader_charge_e": -1.12}, "emptiest_Mo_site_before_it_was_emptied": {"height_A": 0.62, "neighbours_A": {"Mo": [2.49, 2.53, 2.67, 2.68, 2.73, 2.73, 2.86, 2.99, 3.01, 3.09, 3.14, 3.23]}, "next_atom_beyond_those_A": 4.17, "Voronoi_volume_A3": 15.5}, "nearest_atom_to_that_site_now_A": 2.18, "P_to_that_A": 3.27, "over_the_lowest_form_eV": {"r²SCAN": 0.71}}], "lowest_form_over_the_lowest_state_of_P_here_eV": {"r²SCAN": 1.3, "PBEsol": 1.36, "RPBE": 1.23}, "main_hops": [{"hop": 1, "between_forms": ["D", "B"], "atoms_that_move_A": [["P", 1.86]], "P_at_the_top": {"height_A": 0.69, "neighbours_A": {"Mo": [2.35, 2.39, 2.54, 2.6, 2.7, 2.7, 2.88]}, "next_atom_beyond_those_A": 3.15, "Voronoi_volume_A3": 16.1, "Bader_charge_e": -1.1}, "top_over_its_two_ends_eV": {"r²SCAN": [0.1, 0.23]}, "top_over_the_lowest_form_eV": {"r²SCAN": 0.28}}, {"hop": 2, "between_forms": ["one that isn't listed", "F"], "atoms_that_move_A": [["Mo", 2.54]], "Mo_at_the_top": {"height_A": 0.57, "neighbours_A": {"Mo": [2.47, 2.52, 2.59, 2.61, 2.7, 2.76, 3.04]}, "next_atom_beyond_those_A": 3.27, "Voronoi_volume_A3": 17.5, "Bader_charge_e": -0.16}, "top_over_the_lowest_form_eV": {"r²SCAN": 1.38}}, {"hop": 3, "between_forms": ["F", "G"], "atoms_that_move_A": [["Mo", 2.56]], "Mo_at_the_top": {"height_A": 0.57, "neighbours_A": {"Mo": [2.47, 2.51, 2.58, 2.61, 2.75, 2.79, 2.98]}, "next_atom_beyond_those_A": 3.26, "Voronoi_volume_A3": 17.5, "Bader_charge_e": -0.14}, "top_over_its_two_ends_eV": {"r²SCAN": [1.0, 0.96]}, "top_over_the_lowest_form_eV": {"r²SCAN": 1.41}}, {"hop": 4, "between_forms": ["E", "H"], "atoms_that_move_A": [["P", 3.29]], "P_at_the_top": {"height_A": 1.14, "neighbours_A": {"Mo": [2.25, 2.36, 2.37, 2.68, 2.73, 2.84]}, "next_atom_beyond_those_A": 3.26, "Voronoi_volume_A3": 17.3, "Bader_charge_e": -0.95}, "top_over_its_two_ends_eV": {"r²SCAN": [1.54, 1.16]}, "top_over_the_lowest_form_eV": {"r²SCAN": 1.88}}, {"hop": 5, "between_forms": ["one that isn't listed", "C"], "atoms_that_move_A": [["P", 2.46], ["Mo", 0.9]], "P_at_the_top": {"height_A": 0.02, "neighbours_A": {"Mo": [2.26, 2.28, 2.4, 2.5, 2.7]}, "next_atom_beyond_those_A": 3.03, "Voronoi_volume_A3": 15.4, "Bader_charge_e": -1.0}, "top_over_the_lowest_form_eV": {"r²SCAN": 1.89}}], "lowest_route_along_[-111]": {"hops_in_a_repeat": 9, "repeat_A": {"[-111]": 2.73, "[2-57]": 0.0}, "highest_hop": 3, "migration_barrier_eV": {"r²SCAN": 1.41, "PBEsol": 1.26, "RPBE": 1.27}}, "lowest_route_along_[2-57]": {"hops_in_a_repeat": 32, "repeat_A": {"[-111]": 6.37, "[2-57]": 9.28}, "highest_hop": 5, "migration_barrier_eV": {"r²SCAN": 1.89, "PBEsol": 1.85, "RPBE": 1.68}}}, {"defect": "P as an interstitial, or on a site beside an interstitial Mo atom", "searched": {"PET-MAD": {"starts": 192, "forms": 62, "paths": 595}, "r²SCAN": {"forms": 4, "paths": 5, "further_tops_looked_at": 4}}, "forms": [{"form": "A", "P": {"height_A": 0.57, "neighbours_A": {"Mo": [2.31, 2.31, 2.42, 2.45, 2.46, 2.47, 2.49]}, "next_atom_beyond_those_A": 3.05, "Voronoi_volume_A3": 13.0, "from_the_nearest_Mo_site_A": 1.92, "Bader_charge_e": -1.14}, "over_the_lowest_form_eV": {"r²SCAN": 0.0}}, {"form": "B", "P": {"height_A": 1.56, "neighbours_A": {"Mo": [2.27, 2.28, 2.34, 2.54, 2.65, 2.69, 2.72]}, "next_atom_beyond_those_A": 3.06, "Voronoi_volume_A3": 13.6, "from_the_nearest_Mo_site_A": 1.23, "Bader_charge_e": -1.04}, "host_atoms_well_off_their_sites": 1, "over_the_lowest_form_eV": {"r²SCAN": 0.84}}, {"form": "C", "P": {"height_A": 2.08, "neighbours_A": {"Mo": [2.42, 2.43, 2.46, 2.47, 2.48, 2.52, 2.75, 2.97]}, "next_atom_beyond_those_A": 3.28, "Voronoi_volume_A3": 14.4, "from_the_nearest_Mo_site_A": 0.51, "Bader_charge_e": -1.13}, "Mo_atom_farthest_off_a_site": {"height_A": 0.84, "neighbours_A": {"Mo": [2.42, 2.46, 2.5, 2.52, 2.65, 2.67, 2.78, 2.86, 2.95]}, "next_atom_beyond_those_A": 3.19, "Voronoi_volume_A3": 14.7, "from_the_nearest_Mo_site_A": 1.67}, "P_to_that_A": 4.11, "host_atoms_well_off_their_sites": 2, "over_the_lowest_form_eV": {"r²SCAN": 1.88}}], "lowest_form_over_the_lowest_state_of_P_here_eV": {"r²SCAN": 0.35, "PBEsol": 0.45, "RPBE": 0.3}, "main_hops": [{"hop": 1, "between_forms": ["A", "A"], "atoms_that_move_A": [["P", 2.73]], "P_at_the_top": {"height_A": 0.62, "neighbours_A": {"Mo": [2.22, 2.24, 2.4, 2.4, 2.58, 2.6]}, "next_atom_beyond_those_A": 2.95, "Voronoi_volume_A3": 13.8, "Bader_charge_e": -1.01}, "top_over_its_two_ends_eV": {"r²SCAN": [0.69, 0.69]}, "top_over_the_lowest_form_eV": {"r²SCAN": 0.69}}, {"hop": 2, "between_forms": ["A", "one that isn't listed"], "atoms_that_move_A": [["P", 2.37], ["Mo", 1.37], ["Mo", 1.01]], "P_at_the_top": {"height_A": 0.75, "neighbours_A": {"Mo": [2.2, 2.25, 2.32, 2.47, 2.64]}, "next_atom_beyond_those_A": 2.89, "Voronoi_volume_A3": 14.7, "Bader_charge_e": -0.95}, "top_over_the_lowest_form_eV": {"r²SCAN": 2.59}}, {"hop": 3, "between_forms": ["C", "B"], "atoms_that_move_A": [["P", 2.42], ["Mo", 1.94], ["Mo", 1.63]], "P_at_the_top": {"height_A": 1.68, "neighbours_A": {"Mo": [2.29, 2.37, 2.38, 2.45, 2.5, 2.55, 2.81]}, "next_atom_beyond_those_A": 3.27, "Voronoi_volume_A3": 14.0, "Bader_charge_e": -1.11}, "top_over_its_two_ends_eV": {"r²SCAN": [0.85, 1.88]}, "top_over_the_lowest_form_eV": {"r²SCAN": 2.72}}], "lowest_route_along_[-111]": {"hops_in_a_repeat": 1, "repeat_A": {"[-111]": 2.73, "[2-57]": 0.0}, "highest_hop": 1, "migration_barrier_eV": {"r²SCAN": 0.69, "PBEsol": 0.67, "RPBE": 0.63}}, "lowest_route_along_[2-57]": {"hops_in_a_repeat": 10, "repeat_A": {"[-111]": 0.91, "[2-57]": 9.28}, "highest_hop": 3, "migration_barrier_eV": {"r²SCAN": 2.72, "PBEsol": 2.61, "RPBE": 2.47}}}], "result": {"in the perfect crystal": {"carried_in_r²SCAN_by": "P in place of Mo, with one Mo vacancy", "activation_energy_eV": {"r²SCAN": 4.04, "PBEsol": 3.9, "RPBE": 3.62}}, "along [-111]": {"carried_in_r²SCAN_by": "P as an interstitial, or on a site beside an interstitial Mo atom", "activation_energy_eV": {"r²SCAN": 1.04, "PBEsol": 1.12, "RPBE": 0.94}}, "along [2-57]": {"carried_in_r²SCAN_by": "P as an interstitial, or on a site beside an interstitial Mo atom", "activation_energy_eV": {"r²SCAN": 3.07, "PBEsol": 3.06, "RPBE": 2.78}}, "segregation_energy_eV_negative_if_bound": {"r²SCAN": -1.5, "PBEsol": -1.38, "RPBE": -1.38}, "easiest_top_over_the_lowest_state_in_the_perfect_crystal_eV": {"r²SCAN": -0.46, "PBEsol": -0.26, "RPBE": -0.44}, "easiest_direction_less_the_perfect_crystal_eV": {"r²SCAN": -3.0, "PBEsol": -2.78, "RPBE": -2.68}, "agreement": "The methods agree on the sign. In r²SCAN, PBEsol and RPBE the activation energy is lower along the boundary. They span 0.32 eV, or 11% of the largest.", "with_the_segregation_energy_counted": {"about": "That difference plus the segregation energy is the change in the activation energy of the flux of P, while it's dilute and in equilibrium with the perfect crystal. A strongly bound one soon fills its sites, and then gains less.", "easiest_direction_less_the_perfect_crystal_eV": {"r²SCAN": -4.5, "PBEsol": -4.16, "RPBE": -4.06}, "agreement": "The methods agree on the sign. In r²SCAN, PBEsol and RPBE that flux has a lower activation energy along the boundary. They span 0.44 eV, or 10% of the largest."}, "log10_rates": {"about": "The common logarithm of (kT/h) exp(−E/kT), per second, with that activation energy as E. The prefactor is assumed, and entropies and correlation are left out, so it may be off by a few powers of ten.", "at_100_C": {"easiest direction": {"r²SCAN": -1.2, "PBEsol": -2.2, "RPBE": 0.2, "spread": 2.4}, "perfect crystal": {"r²SCAN": -41.7, "PBEsol": -39.8, "RPBE": -36.0, "spread": 5.7}}, "at_400_C": {"easiest direction": {"r²SCAN": 5.4, "PBEsol": 4.8, "RPBE": 6.1, "spread": 1.3}, "perfect crystal": {"r²SCAN": -17.1, "PBEsol": -16.1, "RPBE": -14.0, "spread": 3.1}}}}, "structures": {"of": "P as an interstitial, or on a site beside an interstitial Mo atom, at the boundary, relaxed in r²SCAN", "cell_A": [[10.9146, 0.0, 0.0], [-4.5478, 9.2756, 0.0], [0.0, 0.0, 25.2111]], "boundary_at_z_A": 12.61, "symbols": "Mo Mo Mo Mo Mo Mo Mo Mo Mo Mo Mo Mo Mo Mo Mo Mo Mo Mo Mo Mo Mo Mo Mo Mo Mo Mo Mo Mo Mo Mo Mo Mo Mo Mo Mo Mo Mo Mo Mo Mo Mo Mo Mo Mo Mo Mo Mo Mo Mo Mo Mo Mo Mo Mo Mo Mo Mo Mo Mo Mo Mo Mo Mo Mo Mo Mo Mo Mo Mo Mo Mo Mo Mo Mo Mo Mo Mo Mo Mo Mo Mo Mo Mo Mo Mo Mo Mo Mo Mo Mo Mo Mo Mo Mo Mo Mo Mo Mo Mo Mo Mo Mo Mo Mo Mo Mo Mo Mo Mo Mo Mo Mo Mo Mo Mo Mo Mo Mo Mo Mo Mo Mo Mo Mo Mo Mo Mo Mo Mo Mo Mo Mo Mo Mo Mo Mo Mo Mo Mo Mo Mo Mo Mo Mo Mo Mo Mo Mo Mo Mo Mo Mo Mo Mo Mo Mo Mo Mo Mo Mo P", "lowest_form_A": [[1.45, 1.66, 0.62], [0.68, 4.21, 0.9], [2.59, 6.84, 1.72], [2.14, 2.2, 23.5], [1.14, 8.85, 24.31], [1.9, 6.3, 24.59], [4.18, 1.66, 0.62], [3.41, 4.21, 0.9], [5.32, 6.84, 1.72], [4.87, 2.2, 23.5], [3.86, 8.85, 24.31], [4.63, 6.3, 24.59], [6.9, 1.66, 0.62], [6.14, 4.21, 0.9], [8.05, 6.84, 1.72], [7.6, 2.2, 23.5], [6.59, 8.85, 24.31], [7.36, 6.3, 24.59], [9.63, 1.66, 0.62], [8.87, 4.21, 0.9], [10.78, 6.84, 1.72], [10.32, 2.2, 23.5], [9.32, 8.85, 24.31], [10.09, 6.3, 24.59], [1.56, 9.23, 2.32], [2.45, 2.5, 2.93], [1.6, 4.96, 3.44], [3.39, 7.45, 4.15], [1.56, 0.68, 4.75], [0.64, 3.18, 5.36], [2.49, 5.65, 5.96], [1.56, 8.15, 6.61], [2.48, 1.37, 7.19], [1.56, 3.87, 7.81], [0.65, 6.35, 8.44], [2.48, 8.85, 9.08], [0.66, 2.06, 9.62], [2.49, 4.57, 10.31], [1.48, 6.97, 10.89], [2.33, 0.21, 11.41], [2.2, 7.65, 13.22], [2.97, 5.11, 13.47], [1.0, 2.54, 14.38], [2.08, 0.11, 14.95], [1.18, 6.79, 15.54], [2.0, 4.38, 16.11], [0.23, 1.84, 16.8], [2.08, 8.6, 17.42], [2.98, 6.12, 18.0], [1.12, 3.62, 18.6], [2.06, 1.1, 19.27], [1.12, 7.88, 19.86], [2.04, 5.38, 20.45], [2.96, 2.87, 21.07], [1.16, 0.36, 21.76], [2.92, 7.17, 22.28], [1.11, 4.61, 22.89], [4.29, 9.23, 2.32], [5.18, 2.5, 2.93], [4.32, 4.95, 3.44], [6.12, 7.45, 4.14], [4.3, 0.68, 4.75], [3.37, 3.18, 5.36], [5.21, 5.65, 5.95], [4.28, 8.15, 6.61], [5.22, 1.37, 7.2], [4.28, 3.87, 7.81], [3.38, 6.36, 8.44], [5.17, 8.86, 9.11], [3.4, 2.05, 9.6], [5.21, 4.59, 10.28], [4.19, 7.0, 10.89], [5.29, 0.27, 11.43], [4.44, 2.84, 11.97], [4.92, 7.63, 13.22], [5.69, 5.09, 13.45], [3.79, 2.71, 14.53], [4.9, 0.06, 15.1], [3.91, 6.81, 15.56], [4.79, 4.41, 16.14], [2.95, 1.85, 16.85], [4.8, 8.61, 17.39], [5.72, 6.11, 18.0], [3.86, 3.63, 18.61], [4.8, 1.1, 19.27], [3.86, 7.88, 19.86], [4.77, 5.38, 20.45], [5.69, 2.87, 21.07], [3.89, 0.36, 21.77], [5.65, 7.17, 22.28], [3.84, 4.61, 22.89], [7.02, 9.23, 2.31], [7.91, 2.5, 2.93], [7.05, 4.96, 3.44], [8.85, 7.45, 4.15], [7.03, 0.68, 4.76], [6.1, 3.18, 5.36], [7.94, 5.65, 5.95], [7.0, 8.15, 6.61], [7.95, 1.37, 7.2], [7.01, 3.87, 7.81], [6.09, 6.35, 8.43], [7.88, 8.83, 9.04], [6.14, 2.07, 9.61], [7.94, 4.58, 10.28], [6.91, 6.97, 10.88], [7.92, 0.35, 11.63], [7.15, 2.89, 12.0], [7.61, 7.6, 13.22], [8.43, 5.11, 13.46], [6.52, 2.52, 14.38], [7.55, 0.08, 14.96], [6.65, 6.82, 15.55], [7.49, 4.35, 16.07], [5.7, 1.87, 16.83], [7.52, 8.61, 17.39], [8.44, 6.11, 18.0], [6.6, 3.62, 18.61], [7.53, 1.1, 19.27], [6.58, 7.88, 19.85], [7.5, 5.38, 20.45], [8.42, 2.87, 21.07], [6.62, 0.36, 21.77], [8.38, 7.17, 22.28], [6.57, 4.61, 22.89], [9.75, 9.23, 2.32], [10.64, 2.5, 2.93], [9.78, 4.96, 3.44], [11.58, 7.45, 4.14], [9.75, 0.68, 4.75], [8.83, 3.18, 5.36], [10.68, 5.65, 5.95], [9.74, 8.15, 6.6], [10.67, 1.38, 7.2], [9.74, 3.87, 7.82], [8.83, 6.34, 8.42], [10.64, 8.84, 9.06], [8.86, 2.06, 9.64], [10.69, 4.57, 10.29], [9.65, 6.96, 10.87], [10.61, 0.34, 11.62], [9.9, 2.9, 12.0], [10.36, 7.66, 13.2], [11.15, 5.12, 13.46], [9.22, 2.49, 14.35], [10.27, 0.08, 14.94], [9.37, 6.8, 15.55], [10.21, 4.35, 16.08], [8.43, 1.84, 16.8], [10.25, 8.61, 17.41], [11.16, 6.12, 18.0], [9.32, 3.62, 18.59], [10.25, 1.1, 19.26], [9.31, 7.88, 19.85], [10.23, 5.38, 20.45], [11.14, 2.87, 21.06], [9.35, 0.35, 21.76], [11.11, 7.17, 22.28], [9.3, 4.61, 22.89], [1.71, 2.86, 12.02], [3.67, 0.84, 13.18]], "top_of_the_easiest_route_A": [[1.45, 1.66, 0.62], [0.68, 4.21, 0.9], [2.59, 6.84, 1.72], [2.14, 2.2, 23.5], [1.14, 8.85, 24.31], [1.9, 6.3, 24.59], [4.18, 1.66, 0.62], [3.41, 4.21, 0.9], [5.32, 6.84, 1.72], [4.87, 2.2, 23.5], [3.86, 8.85, 24.31], [4.63, 6.3, 24.59], [6.9, 1.66, 0.62], [6.14, 4.21, 0.9], [8.05, 6.84, 1.72], [7.6, 2.2, 23.5], [6.59, 8.85, 24.31], [7.36, 6.3, 24.59], [9.63, 1.66, 0.62], [8.87, 4.21, 0.9], [10.78, 6.84, 1.72], [10.32, 2.2, 23.5], [9.32, 8.85, 24.31], [10.09, 6.3, 24.59], [1.57, 9.24, 2.31], [2.46, 2.51, 2.93], [1.6, 4.96, 3.44], [3.41, 7.46, 4.14], [1.57, 0.69, 4.75], [0.65, 3.19, 5.35], [2.5, 5.67, 5.95], [1.58, 8.17, 6.58], [2.49, 1.4, 7.18], [1.57, 3.89, 7.81], [0.67, 6.37, 8.42], [2.52, 8.86, 9.02], [0.68, 2.09, 9.64], [2.51, 4.6, 10.27], [1.51, 6.97, 10.87], [2.45, 0.36, 11.58], [2.17, 7.72, 13.22], [2.93, 5.16, 13.45], [1.01, 2.5, 14.36], [2.06, 0.08, 14.98], [1.17, 6.77, 15.56], [1.99, 4.36, 16.1], [0.21, 1.83, 16.79], [2.08, 8.58, 17.45], [2.97, 6.09, 18.0], [1.11, 3.61, 18.6], [2.04, 1.09, 19.28], [1.12, 7.86, 19.87], [2.03, 5.37, 20.46], [2.95, 2.86, 21.07], [1.15, 0.35, 21.77], [2.92, 7.16, 22.29], [1.11, 4.61, 22.9], [4.3, 9.24, 2.31], [5.19, 2.51, 2.93], [4.33, 4.96, 3.44], [6.13, 7.46, 4.14], [4.3, 0.69, 4.74], [3.38, 3.19, 5.35], [5.23, 5.67, 5.95], [4.31, 8.17, 6.59], [5.23, 1.39, 7.18], [4.3, 3.89, 7.8], [3.4, 6.37, 8.42], [5.2, 8.89, 9.11], [3.41, 2.08, 9.6], [5.23, 4.63, 10.27], [4.22, 7.02, 10.89], [5.26, 0.19, 11.17], [4.41, 2.92, 11.97], [4.92, 7.65, 13.22], [5.67, 5.1, 13.45], [3.67, 2.62, 14.46], [4.8, -0.0, 15.28], [3.89, 6.79, 15.55], [4.74, 4.36, 16.1], [2.93, 1.83, 16.85], [4.78, 8.59, 17.4], [5.69, 6.1, 18.0], [3.84, 3.62, 18.61], [4.78, 1.08, 19.29], [3.85, 7.87, 19.87], [4.76, 5.37, 20.46], [5.68, 2.86, 21.08], [3.88, 0.35, 21.78], [5.65, 7.16, 22.28], [3.84, 4.61, 22.9], [7.02, 9.24, 2.31], [7.92, 2.5, 2.93], [7.06, 4.96, 3.44], [8.86, 7.46, 4.14], [7.04, 0.69, 4.74], [6.11, 3.19, 5.35], [7.95, 5.67, 5.95], [7.02, 8.18, 6.61], [7.97, 1.39, 7.18], [7.04, 3.9, 7.8], [6.12, 6.38, 8.44], [7.91, 8.88, 9.12], [6.16, 2.11, 9.57], [7.94, 4.61, 10.3], [6.95, 7.03, 10.9], [7.98, 0.37, 11.6], [7.16, 2.86, 11.98], [7.67, 7.65, 13.22], [8.42, 5.12, 13.45], [6.49, 2.5, 14.4], [7.56, 0.06, 14.99], [6.63, 6.79, 15.55], [7.47, 4.34, 16.07], [5.68, 1.86, 16.87], [7.5, 8.59, 17.4], [8.41, 6.08, 18.0], [6.58, 3.61, 18.61], [7.52, 1.08, 19.28], [6.57, 7.87, 19.85], [7.49, 5.36, 20.45], [8.41, 2.86, 21.07], [6.61, 0.35, 21.77], [8.37, 7.16, 22.28], [6.56, 4.61, 22.89], [9.75, 9.24, 2.31], [10.64, 2.51, 2.93], [9.78, 4.96, 3.44], [11.59, 7.46, 4.14], [9.76, 0.69, 4.75], [8.84, 3.19, 5.36], [10.68, 5.66, 5.95], [9.74, 8.17, 6.59], [10.69, 1.39, 7.2], [9.76, 3.89, 7.81], [8.84, 6.37, 8.43], [10.62, 8.84, 8.97], [8.88, 2.08, 9.63], [10.68, 4.61, 10.28], [9.66, 7.01, 10.89], [10.66, 0.39, 11.66], [9.88, 2.93, 11.99], [10.38, 7.72, 13.21], [11.14, 5.15, 13.45], [9.21, 2.48, 14.34], [10.26, 0.07, 14.95], [9.35, 6.79, 15.56], [10.19, 4.34, 16.07], [8.41, 1.83, 16.8], [10.2, 8.56, 17.5], [11.14, 6.09, 18.02], [9.3, 3.6, 18.59], [10.24, 1.08, 19.26], [9.29, 7.86, 19.87], [10.22, 5.36, 20.46], [11.13, 2.86, 21.07], [9.34, 0.35, 21.77], [11.1, 7.16, 22.29], [9.29, 4.61, 22.9], [1.7, 2.93, 11.99], [4.84, 0.91, 13.23]]}, "run_times": ["search for forms and paths on the learned potential PET-MAD, 26 runs (127 to 161 atoms): 2 to 771 s each on 8 vCPUs (AMD EPYC, Intel Xeon).", "search for forms and paths on the learned potential PET-MAD, 2 runs (159 to 161 atoms): 2,752 to 3,155 s each on 16 vCPUs (AMD EPYC, Intel Xeon).", "force constants on the learned potential PET-MAD, from which DFT's optimiser starts, 17 runs (159 to 161 atoms): 34 to 253 s each on 8 vCPUs (AMD EPYC, Intel Xeon).", "r²SCAN relaxations of forms, paths and saddles in the DFT code, 25 runs (159 to 161 atoms): 12 to 139 s each on one H100.", "r²SCAN single point, with a search for lower electronic states, in the DFT code, 27 runs (127 to 161 atoms): 32 to 53 s each on one H100.", "PBEsol stresses of the perfect crystal, for its lattice, in the DFT code (1 atoms): 5 s on 16 vCPUs (AMD EPYC).", "PBEsol single point, with a search for lower electronic states, in the DFT code, 15 runs (127 to 161 atoms): 21 to 31 s each on one H100.", "RPBE stresses of the perfect crystal, for its lattice, in the DFT code (1 atoms): 4 s on 16 vCPUs (AMD EPYC).", "RPBE single point, with a search for lower electronic states, in the DFT code, 15 runs (127 to 161 atoms): 16 to 40 s each on one H100.", "r²SCAN single point, with a search for lower electronic states, in the DFT code (160 atoms): 41 s on one H200.", "PBEsol single point, with a search for lower electronic states, in the DFT code (160 atoms): 30 s on one H200.", "RPBE single point, with a search for lower electronic states, in the DFT code (160 atoms): 20 s on one H200.", "r²SCAN relaxations of forms, paths and saddles in the DFT code, 7 runs (127 to 129 atoms): 489 to 1,175 s each on 8 vCPUs (AMD EPYC 9755).", "r²SCAN single point, with a search for lower electronic states, in the DFT code (128 atoms): 265 s on 16 vCPUs (AMD EPYC).", "PBEsol single point, with a search for lower electronic states, in the DFT code (128 atoms): 143 s on 16 vCPUs (AMD EPYC).", "RPBE single point, with a search for lower electronic states, in the DFT code (128 atoms): 108 s on 16 vCPUs (AMD EPYC)."]}